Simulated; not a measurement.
{"formula": "VSe4", "space_group": "C2/c", "property": "band gap", "method": {"name": "HSE06, without phonons or spin–orbit coupling", "program": "dft", "known_error": "In our tests on 44 magnetic insulators of 3d metals, HSE06 missed the measured gap, mostly an edge of absorption, by 0.7 eV on average, and was usually too wide."}, "notes": ["Whether the gap is direct is judged in the zone of the magnetic cell, which is twice as large as the crystal's primitive cell and folds its bands.", "HSE06 can open a false gap in a magnetic chalcogenide, pnictide or intermetallic compound of V, Cr, Fe, Co or Ni that is really a metal, or make a real gap far too wide: in one of our tests three times the measured one.", "The remaining notes are on the crystal's structure and ground state.", "r²SCAN+rVV10 can choose the wrong magnetic order, or give one to a crystal that really has none."], "structure": {"cell": {"a": 13.448, "b": 10.898, "c": 7.103, "beta": 109.99}, "sites": [["V", "8f", 0.1254, 0.2486, 0.3754], ["Se", "8f", 0.0182, 0.3542, 0.0296], ["Se", "8f", 0.0331, 0.1429, 0.0436], ["Se", "8f", 0.2202, 0.2096, 0.7511], ["Se", "8f", 0.2477, 0.0648, 0.5379]], "relaxed_in": "r²SCAN+rVV10", "starting_structure": "a guess, made by putting other elements into another crystal's structure, and relaxing or resizing it with learned potentials"}, "values": {"band_gap_eV": 1.49, "gap_type": "direct", "least_direct_gap_eV": 1.49}, "ground_state": {"method": "r²SCAN+rVV10", "program": "dft", "energy_above_hull_meV_per_atom": 5, "band_gap_eV": 0.76, "magnetic_order": "antiferromagnetic"}, "run_times": {"this_property": ["HSE06 single point with band energies (40 atoms, 4 k-points, bands at 8 k-points, spin-polarised): 4.2 min on 32 vCPUs (AMD EPYC)."]}}